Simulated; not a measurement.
{"formula": "CaTiSiO5", "space_group": "C2/c", "property": "relaxed structure and ground state", "method": {"name": "HSEsol", "program": "dft", "in_general": "The crystal is relaxed with density functional theory in a plane-wave PAW code, using HSEsol, a hybrid of PBEsol with a quarter of exact exchange at short range, with spin. DFT starts from a learned potential's guess (PET-MAD or PET-OMat) where that lies near the starting structure, and from the starting structure too where the guess goes far. A few collinear magnetic orders are tried wherever a moment survives, and the relaxation keeps the starting symmetry unless such an order lowers it. All this is at 0 K, for perfectly ordered crystals, without zero-point energy, spin–orbit coupling, a Hubbard U or long-range dispersion forces. Here r²SCAN relaxes each crystal first and searches its magnetic orders. HSEsol then relaxes it again on a coarser k-mesh, and its energy is corrected to the usual mesh by the change that r²SCAN shows between the two. In HSE06, where we tested it, that leaves an error of about 2 meV per atom in an insulator, and up to 20 in a metal. Where both functionals give a crystal no moments and a gap of over 0.15 eV, and r²SCAN shows that the coarser mesh displaces its structure, that is corrected in the same way.", "caveats": ["HSEsol keeps HSE06's screening length, which HSE06's authors chose partly by its agreement with 13 solids' measured band gaps, and this crystal may have been among them."]}, "values": {"volume_Å3_per_atom": 11.24, "density_g_per_cm3": 3.62, "formation_energy_eV_per_atom": -3.274, "band_gap_eV": 4.79, "least_direct_gap_eV": 4.89, "magnetic_order": "none"}, "structure": {"cell": {"a": 6.531, "b": 8.624, "c": 6.986, "beta": 113.88}, "sites": [["Ca", "4e", 0, 0.3291, 0.25], ["Ti", "4a", 0, 0, 0], ["Si", "4e", 0, 0.681, 0.25], ["O", "4e", 0, 0.0697, 0.25], ["O", "8f", 0.1006, 0.212, 0.6159], ["O", "8f", 0.1863, 0.4358, 0.9097]], "relaxed_in": "HSEsol", "starting_structure": "a calculated one from the Materials Project", "before_relaxation": {"space_group": "C2/c", "cell": {"a": 6.637, "b": 8.791, "c": 7.118, "beta": 113.81}, "sites": [["Ca", "4e", 0, 0.3293, 0.25], ["Ti", "4a", 0, 0, 0], ["Si", "4e", 0, 0.6809, 0.25], ["O", "4e", 0, 0.0692, 0.25], ["O", "8f", 0.1004, 0.2129, 0.6161], ["O", "8f", 0.1856, 0.4358, 0.9088]]}}, "measured": ["Measured at 298 K, in space group P2_1/c: a = 6.562 Å, b = 8.714 Å, c = 7.068 Å and β = 113.82° (Taylor and Brown, American Mineralogist 61, 435, 1976; COD 9000509). The relaxed volume is 2.7% smaller. The relaxed crystal is more symmetric than the measured one: its cell's shape differs by strains of up to 0.5%, and its atoms are displaced by up to 0.10 Å. The measured crystal has twice as many atoms in its primitive cell."], "notes_on_the_results": {"notes": ["Relaxed CaTiSiO₅: space group C2/c, 16 atoms in the primitive cell, 11.24 Å³ per atom, 3.62 g/cm³", "Neighbours: Ca has 9 O (7 at 2.24 to 2.57 and 2 at 3.21 Å) and 1 Si at 3.03 Å [2 more O at 3.54 Å]. Ti has 6 O (2 at 1.85, 2 at 1.96 and 2 at 2.00 Å) [TiO₆ octahedron]. Si has 4 O at 1.63 Å [SiO₄ tetrahedron, angles 103 to 112°]. O1 has 2 Ti at 1.85 Å (142° apart) and 1 Ca at 2.24 Å. O2 has 1 Si at 1.63 Å, 1 Ti at 2.00 Å (Si–O–Ti 127°) and 2 Ca at 2.41 and 2.57 Å. O3 has 1 Si at 1.63 Å, 1 Ti at 1.96 Å (Si–O–Ti 142°) and 2 Ca at 2.40 and 3.21 Å. The shortest Ti–Si distance is 3.26 Å, Ca–Ti 3.33 Å, Ti–Ti 3.49 Å, Si–Si 3.88 Å and Ca–Ca 3.94 Å.", "Formation energy: −3.274 eV per atom, from fcc Ca (space group Fm-3m), ω-Ti (space group P6/mmm, ferrimagnetic in the lowest state that our search found in HSEsol, unlike the real metal; HSEsol puts this form 27 meV per atom lower than hcp Ti), Si (space group Fd-3m) and O₂ molecules.", "Magnetism: no moments.", "r²SCAN had relaxed the crystal to 11.51 Å³ per atom.", "Band gap (HSEsol): 4.79 eV, indirect, from a point near k = (0.39, 0, −0.23) to Γ. The least direct gap is 4.89 eV, at a point near k = (0, 0.25, 0). On this structure r²SCAN's gap is 3.60 eV, and its least direct gap is 3.71 eV. Here k is in the reciprocal axes of the conventional cell."]}, "run_times": {"this_calculation": ["The learned potential PET-MAD, first guess at the structure, which DFT may not use (16 atoms): 13 s on 4 vCPUs (AMD EPYC).", "r²SCAN single point, 2 runs (16 atoms): 11 s (3×3×3 k-mesh) and 40 s (48 k-points, spin-polarised) on 4 vCPUs (Intel Xeon).", "r²SCAN single point, 2 runs (16 atoms, 245 k-points): 6 s each on 16 vCPUs (AMD EPYC).", "r²SCAN relaxation (16 atoms, 48 k-points, 5 steps): 7 s on 16 vCPUs (AMD EPYC).", "HSEsol relaxation (16 atoms, 3×3×3 k-mesh, 8 steps): 4.9 min on 16 vCPUs (Intel Xeon).", "r²SCAN single point with band energies (16 atoms, 48 k-points, bands at 115 k-points): 13 s on 16 vCPUs (Intel Xeon).", "r²SCAN single point with band energies, 2 runs (16 atoms, 48 k-points): 24 s (bands at 17 k-points) and 27 s (bands at 42 k-points) on 4 vCPUs (Intel Xeon).", "HSEsol single point with band energies (16 atoms, 30 k-points, bands at 6 k-points): 33 s on 16 vCPUs (AMD EPYC).", "Together these used 1.7 vCPU-hours."]}}